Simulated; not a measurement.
{"formula": "CaGeSiO5", "space_group": "C2/c", "property": "point defect", "of": {"defect": "Ca on Ge's site"}, "method": {"name": "HSE06 supercell at one k-point, with the atoms held where r²SCAN left them after a search in PBEsol, and corrected for its size", "program": "VASP 6.6.1, with our DFT code for the band gap and the permittivities, and pydefect 0.10.1 for the correction", "known_error": "This sort of defect wasn't checked systematically, but donors' levels deeper than 0.1 eV were 0.3 eV from measured ones on average, and anion vacancies' 0.5 eV; it binds localised holes less deeply than our study in r²SCAN, by up to 2 eV in the widest gaps."}, "notes": ["Charges from +4 to −2 were calculated, in a supercell of 80 atoms whose images lie 9.6 Å apart. There, at one mean-value k-point, away from Γ, VASP relaxed 28 defect structures with PBEsol, and then, with r²SCAN, the best at each charge that the defect held. A relaxation stops, often at its first step in the second functional, once it is predicted to gain under 4 meV more in the first or 8 meV in the second, and that gain is counted. One that runs out of steps may have up to 50 meV left. The size correction (after Kumagai and Oba) uses a static permittivity of 9.5 to 11.9 by axis.", "Only the nearest neighbours are listed, so longer bonds may be left out.", "The remaining notes are on the crystal's structure and ground state.", "The gap in r²SCAN is typically 20 to 30% too narrow, by our tests."], "caution": "Some of these results are doubtful; see the notes after them.", "values": {"host_band_gap_eV": 5.72, "stable_charges": [1, -1, -2], "transition_levels": [{"charges": "+1/-1", "above_valence_band_eV": 0.75, "below_conduction_band_eV": 4.97}, {"charges": "-1/-2", "above_valence_band_eV": 1.66, "below_conduction_band_eV": 4.06}]}, "structure": {"cell": {"a": 6.483, "b": 8.606, "c": 6.767, "beta": 113.52}, "sites": [["Ca", "4e", 0, 0.3326, 0.25], ["Ge", "4a", 0, 0, 0], ["Si", "4e", 0, 0.6843, 0.25], ["O", "4e", 0, 0.0714, 0.25], ["O", "8f", 0.1014, 0.2063, 0.6121], ["O", "8f", 0.1887, 0.433, 0.9148]], "relaxed_in": "r²SCAN", "starting_structure": "a calculated one from the Open Quantum Materials Database"}, "ground_state": {"method": "r²SCAN", "program": "our DFT code", "energy_above_hull_meV_per_atom": 0, "magnetic_order": "none"}, "notes_on_the_results": {"notes": ["VASP then ran HSE06 on five of the defect's structures and on the perfect cell, with the atoms held. Those are the states that were stable in r²SCAN or might become so, and the hybrid hasn't tested any other charge. The valence-band top is the perfect cell's highest level, moved by r²SCAN's step from its k-point to the true top, and the gap of 5.7 eV is HSE06's by our DFT code.", "As the Fermi level rises through the gap, the defect's charge goes from +1 to −1, then −2. (+1/−1) lies 0.75 eV above the valence-band top and 4.97 eV below the conduction-band bottom. It takes more than one electron at once (negative U), and there the charge 0 lies 0.32 eV higher. (−1/−2) lies 1.66 eV above the valence-band top and 4.06 eV below the conduction-band bottom.", "Counting from the valence-band top, the study from r²SCAN's energies, in the same gap, has (+1/−1) unsettled at 0.51 eV; (−1/−2) at 2.31 eV. That study's energy at a charge of −1 isn't plain r²SCAN's, whose self-interaction tends to spread a carrier. The trapped hole's energy is taken from its orbital, as calculated in the same structure without that carrier. Not all of that study's levels are settled.", "At a charge of −2, it has 6 O at 2.08 to 2.27 Å, where Ge had 6 O at 1.80 to 1.95 Å. At a charge of −1, with one unpaired electron and 70% of the atoms' spin on one O, it has 6 O at 2.05 to 2.26 Å, where Ge had 6 O at 1.80 to 1.95 Å. At a charge of +1, with one unpaired electron and 67% of the atoms' spin on two O, it has 6 O at 2.14 to 2.42 Å, where Ge had 6 O at 1.80 to 1.95 Å, and lies 0.3 Å off the site, and one O atom has moved 2.0 Å off its site, and two O have formed a bond of 1.40 Å.", "At a charge of +1, HSE06 leaves a force of 2.3 eV/Å, net of any in the perfect cell, on an atom, so that state might gain up to some tenths of an eV by relaxing. With self-interaction taken out, the study in r²SCAN traps a hole 2.31 eV from the valence-band top, at a charge of −1. Methods can differ by half an eV or more on such a carrier, even on one structure.", "HSE06 often makes so wide a gap too narrow, by a few tenths of an eV or, in the widest, by over 2 eV, so levels may lie further from one edge or both than is given, and one just inside the true gap may be missed."]}, "run_times": {"this_property": ["Our DFT code, r²SCAN single point (16 atoms, 63 k-points): 8 s on 4 vCPUs (AMD EPYC).", "Our DFT code, HSE06 single point with band energies (16 atoms, 30 k-points, bands at 1 k-point): 46 s on 16 vCPUs (AMD EPYC).", "Our DFT code, r²SCAN single point with band energies (16 atoms, 135 k-points, bands at 4 k-points): 15 s on 4 vCPUs (AMD EPYC).", "Our DFT code, r²SCAN DFPT Γ-point phonons, permittivity and Born charges with their ground state (16 atoms, 63 k-points, further k-points of its own for the field's response): 18 s on 16 vCPUs (AMD EPYC).", "pydefect, finite-size charge corrections, 39 runs: 2 to 3 s each on 4 vCPUs, summing to 95 s.", "Its runs, timed or not, include those on the perfect crystal, and the semilocal search for the defect's structures."]}}